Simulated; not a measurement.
{"formula": "CuNiGaF6", "space_group": "P-31c", "property": "Bader charges", "method": {"name": "r²SCAN+U (U = 2.4 eV on Ni), with Bader's analysis of the density", "program": "our DFT code", "known_error": "In our tests on over 100 crystals, our DFT code's and VASP's mean charges of an element differed by 0.01 e in the median, and by about 0.3 e at most, in perchlorates, where our DFT code's match a calculation with all the electrons."}, "notes": ["A Bader charge is not an oxidation state: in a salt it's usually smaller, and in an alloy it also counts how the atoms share the space.", "Our own script averages the atoms' charges, and gives any maximum of the density on a bond between two like atoms of a non-metal or metalloid to those atoms.", "The remaining notes are on the crystal's structure and ground state.", "In our tests on five chlorides and bromides, the gap in r²SCAN with a U was up to 1.5 eV too narrow. We have tested no fluoride, whose gap may be several eV too narrow.", "r²SCAN+U can choose the wrong magnetic order, or give one to a crystal that really has none."], "caution": "The crystal's structure or ground state is in some doubt; see the notes after the results.", "values": {"mean_charges_e": {"Cu": 0.89, "Ni": 1.47, "Ga": 2.18, "F": -0.76}, "mean_basin_volumes_Å3": {"Cu": 12.7, "Ni": 9.0, "Ga": 6.6, "F": 13.0}}, "structure": {"cell": {"a": 5.154, "c": 9.231}, "sites": [["Cu", "2b", 0, 0, 0], ["Ni", "2c", "1/3", "2/3", 0.25], ["Ga", "2d", "2/3", "1/3", 0.25], ["F", "12i", 0.0162, 0.366, 0.6372]], "relaxed_in": "r²SCAN+U (U = 2.4 eV on Ni)", "starting_structure": "a calculated one from the Alexandria database"}, "ground_state": {"method": "r²SCAN+U", "program": "our DFT code", "energy_above_hull_meV_per_atom": 117, "magnetic_order": "antiferromagnetic", "kind_of_order_is_decided_in_this_method": false}, "notes_on_the_results": {"notes": ["The remaining notes are on the crystal's structure and ground state.", "The magnetic order is undecided, since the lowest states are too close to rank with confidence.", "The gap depends on the order: in r²SCAN+U and on the same k-points, another state, with a net moment of 2.0 μB per formula unit, has a gap that is 0.06 eV narrower."]}, "run_times": {"this_property": ["Our DFT code, r²SCAN+U single point with Bader charges (18 atoms, 196 k-points, spin-polarised): 27 s on 16 vCPUs (AMD EPYC)."]}}